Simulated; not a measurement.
{"formula": "LaCu2In5", "space_group": "Immm", "property": "plasma frequency and Fermi velocity", "method": {"name": "r²SCAN", "program": "The DFT code and BoltzTraP2 26.3.1", "known_error": "In our tests on 28 metals, its plasma frequencies missed the measured ones by 13% in the median and were mostly too high, most of all in the magnets Fe and FeSn, at 1.7 and 2.6 times the measured."}, "notes": ["BoltzTraP2 interpolated the bands from 1408 irreducible k-points. The sums over the Fermi surface are at 300 K, without spin–orbit coupling. The plasma frequency is Drude's, unscreened. All electrons are taken to have one mean free path λ, which isn't calculated. Correlations that make electrons heavier are left out."], "structure": {"cell": {"a": 4.356, "b": 7.707, "c": 10.642}, "sites": [["La", "2a", 0, 0, 0], ["Cu", "4j", 0.5, 0, 0.253], ["In", "2d", 0.5, 0, 0.5], ["In", "8l", 0, 0.1963, 0.3485]], "relaxed_in": "r²SCAN", "starting_structure": "a calculated one from the Alexandria database"}, "values": {"plasma_frequency_eV": 4.43, "rms_fermi_velocity_1e5_m_per_s": 7.61, "resistivity_times_mean_free_path_1e-16_ohm_m2": 20.0, "lowest_plasma_frequency_eV": 3.73, "highest_plasma_frequency_eV": 5.01, "resistivity_times_mean_free_path_along_best_axis_1e-16_ohm_m2": 16.3, "resistivity_times_mean_free_path_along_worst_axis_1e-16_ohm_m2": 26.6}, "ground_state": {"method": "r²SCAN", "program": "dft", "energy_above_hull_meV_per_atom": 48, "magnetic_order": "none"}, "notes_on_the_results": {"notes": ["The plasma frequency is 5.01 eV along a, 4.45 along c and 3.73 along b, with a root mean square of 4.43. On their own k-mesh, these sums have 0.29 states per eV and atom at the Fermi level.", "The resistivity times λ is 16.3 × 10⁻¹⁶ Ω m² along a, 19.6 along c and 26.6 along b, with a harmonic mean of 20.0."]}, "run_times": {"this_property": ["r²SCAN single point with band energies (8 atoms, 288 k-points, bands at 78 k-points): 15 s on 4 vCPUs (AMD EPYC).", "r²SCAN single point with band energies, 6 runs (8 atoms, 288 k-points): from 12 s (bands at 200 k-points) to 35 s (bands at 1,408 k-points) on 16 vCPUs (AMD EPYC), summing to 1.9 min.", "BoltzTraP2, band interpolation and Boltzmann transport, 4 runs (8 atoms, 5 bands): from 6 s (78 irreducible k-points) to 18 s (1,408 irreducible k-points) on 4 vCPUs (Intel Xeon), summing to 39 s.", "Together these used 34 vCPU-minutes."]}}